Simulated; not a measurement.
{"formula": "PaSnN", "space_group": "P4/nmm", "property": "optical response and colour of a metal", "method": {"name": "r²SCAN", "program": "dft", "known_error": "In our tests on 21 metals, its reflectance near 633 nm missed the measured one by 4 percentage points in the median, but by 19 to 28 in copper, TiN and AuAl₂, and in an earlier test by 38 in VN."}, "notes": ["The spectrum is that of independent particles, without local fields or spin–orbit coupling. The free electrons' damping isn't calculated, but taken as 0.1 eV. The transitions between bands are smeared by 0.1 eV, and their lifetimes, which would smooth peaks and dips, are left out.", "A reflectance is a flat surface's at normal incidence, and the colour is that of its mirror reflection in daylight. They and ε are means over polarisations. The film is free-standing and has that mean ε, and the sunlight is AM1.5G. The sphere is far smaller than the wavelength, and a value for a range is a mean over photon energy.", "These are the figures of the magnetic order that is given, and can change much with that order. The plasma energy and colour can be far off if the moments are false. Correlation, which makes the electrons of a narrow f band heavier, is left out, so the real plasma energies are probably lower. r²SCAN misplaces the f levels of Pa, so the transitions from or to them are unreliable.", "The lowest plasmon is taken as the first energy at which ε₁ rises through zero with an ε₂ under 2, or under 5 if that zero is sharp. The strongest peak of energy loss can lie far higher. Over 8 eV ε₁ often grazes zero, so the plasmon can be many eV wide, and another zero could have counted. Its energy hasn't been tested against measurement.", "The remaining notes are on the crystal's structure and ground state.", "Few compounds of Pa have been made, so a missing competing phase is likelier than usual.", "A partly filled 5f shell has several states in r²SCAN, and a calculation can end in one that is up to 0.1 eV per atom above the lowest, with another gap and another ranking of the magnetic orders. In our tests, r²SCAN's volumes for metals with moments on uranium, plutonium or americium ran from 6% too small to 15% too large.", "The ground state's moments on protactinium are the spins alone, without the orbital moments that spin–orbit coupling brings. The real moments on protactinium, and their order, may be quite different, and in many such metals they vanish.", "DFT can miss strong correlation in the 5f bands of protactinium, so the real states at the Fermi level may be quite different.", "r²SCAN can give a metal moments that are too large, or that the real one lacks, and can choose the wrong order."], "structure": {"origin_choice": 2, "cell": {"a": 3.955, "c": 7.805}, "sites": [["Pa", "2c", 0.25, 0.25, 0.1476], ["Sn", "2c", 0.25, 0.25, 0.5829], ["N", "2a", 0.75, 0.25, 0]], "relaxed_in": "r²SCAN", "starting_structure": "a guess, made by putting other elements into another crystal's structure, and relaxing or resizing it with learned potentials"}, "values": {"unscreened_plasma_energy_of_free_electrons_eV": 3.1, "least_unscreened_plasma_energy_over_polarisations_eV": 0.72, "polarisation_of_plasmon_and_onset": "across c", "lowest_plasmon_eV": 14.99, "interband_onset_eV": null, "reflectance_percent": {"450 nm": 53, "550 nm": 54, "633 nm": 53, "650 nm": 53}, "permittivity_at_633_nm": {"ε1": 5.5, "ε2": 23}, "interband_ε2": {"0.5 eV": 28, "0.75 eV": 25, "1 eV": 22, "1.25 eV": 20, "1.5 eV": 20, "2 eV": 23, "3 eV": 12, "5 eV": 9.5}, "colour_CIELAB": {"L*": 78, "a*": -1, "b*": 0, "C*": 1}, "sunlight_absorbed_by_an_opaque_piece_percent": 47, "daylight_through_a_10_nm_film_percent": 20, "width_of_hyperbolic_range_eV": 0.18, "absorption_of_a_small_sphere_in_water_um2_per_um3": {"400 to 700 nm": 14, "700 to 1350 nm": 4.6}, "mean_interband_ε2_from_800_to_2500_nm": 23}, "ground_state": {"method": "r²SCAN", "program": "dft", "energy_above_hull_meV_per_atom": 3, "magnetic_order": "ferromagnetic"}, "notes_on_the_results": {"notes": ["The free electrons' plasma energy is 3.10 eV (3.8 across c and 0.7 along c). The plasmon is given for light polarised across c, where the crystal conducts best. That polarisation's ε₁ first rises through zero at 0.75 eV, but with an ε₂ of 22 that is too damped to count as a plasmon. The lowest zero that is sharp, or has little loss, is the plasmon at 14.99 eV.", "Up to 8 eV, the mean ε₂ of the transitions between bands has a local peak of 9.5 at 5.1 eV. For light polarised across c, the ε₂ of the transitions between bands is already over 1 at 0.3 eV, the lowest energy that is looked at, so no onset is given. A clear window, in which it stays under 1 just above the plasmon, is looked for only where the plasmon lies under 5 eV.", "Between 0.5 and 5 eV, a small sphere of it in water absorbs with its most prominent peak at 4.16 eV, where its cross-section for each volume is 54 μm² per μm³ and ε is −1.3 + 7.4i for the polarisation that absorbs most. The sphere's plasmon needs ε₁ near −3.5 and a small ε₂.", "From 0.38 eV to 0.56 eV the crystal is hyperbolic: ε₁ is negative for one polarisation and positive for another, and in both larger in size than ε₂. The loss matters least at 0.48 eV, where ε is −54 + 43i across c and 38 + 30i along c. Its lower end is set by the negative ε₁, and just beyond it ε is −84 + 84i across c. Its upper end is set by the positive ε₁, and just beyond it ε is 37 + 40i along c."]}, "run_times": {"this_property": ["r²SCAN single point with independent-particle optics (6 atoms, 784 k-points, 60 empty bands, k·p interpolation between the k-points, spin-polarised): 77 min on 4 vCPUs (Intel Xeon)."]}}